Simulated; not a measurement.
{"formula": "Hf2TaPt9", "space_group": "P4/mmm", "property": "optical response and colour of a metal", "method": {"name": "r²SCAN", "program": "dft", "known_error": "In our tests on 21 metals, its reflectance near 633 nm missed the measured one by 4 percentage points in the median, but by 19 to 28 in copper, TiN and AuAl₂, and in an earlier test by 38 in VN."}, "notes": ["The spectrum is that of independent particles, without local fields or spin–orbit coupling. The free electrons' damping isn't calculated, but taken as 0.1 eV. The transitions between bands are smeared by 0.1 eV, and their lifetimes, which would smooth peaks and dips, are left out.", "A reflectance is a flat surface's at normal incidence, and the colour is that of its mirror reflection in daylight. They and ε are means over polarisations. The film is free-standing and has that mean ε, and the sunlight is AM1.5G. The sphere is far smaller than the wavelength, and a value for a range is a mean over photon energy. The dip is the lowest clear local minimum from 390 to 750 nm, and its place is only rough.", "The lowest plasmon is taken as the first energy at which ε₁ rises through zero with an ε₂ under 2, or under 5 if that zero is sharp. The strongest peak of energy loss can lie far higher. Over 8 eV ε₁ often grazes zero, so the plasmon can be many eV wide, and another zero could have counted. Its energy hasn't been tested against measurement."], "structure": {"cell": {"a": 3.99, "c": 12.018}, "sites": [["Hf", "2g", 0, 0, 0.3336], ["Ta", "1a", 0, 0, 0], ["Pt", "1c", 0.5, 0.5, 0], ["Pt", "2e", 0, 0.5, 0.5], ["Pt", "2h", 0.5, 0.5, 0.3315], ["Pt", "4i", 0, 0.5, 0.1632]], "relaxed_in": "r²SCAN", "starting_structure": "a calculated one from the Alexandria database"}, "values": {"unscreened_plasma_energy_of_free_electrons_eV": 2.53, "least_unscreened_plasma_energy_over_polarisations_eV": 2.02, "polarisation_of_plasmon_and_onset": "across c", "lowest_plasmon_eV": 13.59, "interband_onset_eV": null, "reflectance_percent": {"450 nm": 58, "550 nm": 52, "633 nm": 55, "650 nm": 55}, "permittivity_at_633_nm": {"ε1": 17, "ε2": 29}, "dip_in_reflectance": {"wavelength_nm": 540, "reflectance_percent": 52}, "interband_ε2": {"0.5 eV": 21, "0.75 eV": 10, "1 eV": 8.6, "1.25 eV": 15, "1.5 eV": 26, "2 eV": 29, "3 eV": 27, "5 eV": 9.7}, "colour_CIELAB": {"L*": 78, "a*": 3, "b*": -4, "C*": 5}, "sunlight_absorbed_by_an_opaque_piece_percent": 47, "daylight_through_a_10_nm_film_percent": 15, "width_of_hyperbolic_range_eV": 0.0, "absorption_of_a_small_sphere_in_water_um2_per_um3": {"400 to 700 nm": 6.8, "700 to 1350 nm": 1.8}, "mean_interband_ε2_from_800_to_2500_nm": 15}, "ground_state": {"method": "r²SCAN", "program": "dft", "energy_above_hull_meV_per_atom": 76, "magnetic_order": "none"}, "notes_on_the_results": {"notes": ["The free electrons' plasma energy is 2.53 eV (2.8 across c and 2.0 along c). The plasmon is given for light polarised across c, where the crystal conducts best. That polarisation's ε₁ first rises through zero at 0.61 eV, but with an ε₂ of 18 that is too damped to count as a plasmon. The lowest zero that is sharp, or has little loss, is the plasmon at 13.59 eV.", "Up to 8 eV, the mean ε₂ of the transitions between bands has local peaks of 32 at 1.7 eV and 33 at 2.7 eV. For light polarised across c, the ε₂ of the transitions between bands is already over 1 at 0.3 eV, the lowest energy that is looked at, so no onset is given. A clear window, in which it stays under 1 just above the plasmon, is looked for only where the plasmon lies under 5 eV.", "The absorption of a small sphere of it in water has no strong, clear peak between 0.5 and 5 eV, but rises to 50 μm² per μm³ by 5 eV. The sphere's plasmon needs ε₁ near −3.5 and a small ε₂.", "From 3.28 eV to 3.39 eV, ε₁ is negative for one polarisation and positive for another, and that is the widest of several such stretches. But to count as hyperbolic it has to be larger in size than ε₂ in both, and no such range is 0.05 eV wide. Within that stretch it comes nearest at 3.36 eV, where ε is −1.0 + 27i across c and 1.3 + 31i along c."]}, "run_times": {"this_property": ["r²SCAN single point with independent-particle optics (12 atoms, 324 k-points, 162-point k-mesh for the optics, 233 bands, k·p interpolation between the k-points): 6.2 min on 4 vCPUs (Intel Xeon)."]}}